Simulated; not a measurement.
{"formula": "MgIn2SnAs4", "space_group": "I-42m", "property": "Raman spectrum", "method": {"name": "harmonic modes at Γ, from force constants by displacements in r²SCAN+rVV10, and Born charges and Raman tensors by perturbation theory in r²SCAN, with Placzek's formula for a powder's areas at 532 nm and 300 K, off resonance", "program": "The DFT code, with our own scripts for the modes, their symmetries and their areas", "known_error": "In our tests on 40 insulators, half of 110 measured Raman lines were met within 1.4%, and nine in ten within 7%."}, "notes": ["Strongest means of largest area. Widths aren't calculated, and a narrow line may stand taller.", "Stability away from Γ wasn't calculated.", "The values leave out spin–orbit coupling."], "caution": "Some of these results are doubtful; see the notes after them.", "structure": {"cell": {"a": 6.076, "c": 12.018}, "sites": [["Mg", "2a", 0, 0, 0], ["In", "4d", 0, 0.5, 0.25], ["Sn", "2b", 0, 0, 0.5], ["As", "8i", 0.2493, 0.2493, 0.1229]], "relaxed_in": "r²SCAN+rVV10", "starting_structure": "a calculated one, made by putting other elements into a structure from the Materials Project or the Crystallography Open Database and relaxing it with the learned potential PET-OMat"}, "values": {"lines_allowed_by_symmetry": 14, "strongest_line_cm-1": null, "strongest_line_percent_of_area": null, "strongest_line_efficiency_1e-9_per_cm_per_sr": null, "total_efficiency_1e-9_per_cm_per_sr": null, "lines": [{"frequency_cm-1": 58, "symmetry": "E", "area_percent_of_strongest": null, "kinetic_energy_and_motion": "As 40%, In 31%, Sn 22%"}, {"frequency_cm-1": 84, "symmetry": "E", "area_percent_of_strongest": null, "kinetic_energy_and_motion": "In 48%, As 38%"}, {"frequency_cm-1": 174, "symmetry": "E", "area_percent_of_strongest": null, "kinetic_energy_and_motion": "In 48%, As 25%, Sn 18%"}, {"frequency_cm-1": 178, "symmetry": "A1", "area_percent_of_strongest": null, "kinetic_energy_and_motion": "As 100%"}, {"frequency_cm-1": 195, "symmetry": "A1", "area_percent_of_strongest": null, "kinetic_energy_and_motion": "As 100%"}, {"frequency_cm-1": 212, "symmetry": "E", "area_percent_of_strongest": null, "kinetic_energy_and_motion": "As 65%, In 34%"}, {"frequency_cm-1": 222, "symmetry": "B2", "area_percent_of_strongest": null, "kinetic_energy_and_motion": "As 65%, Sn 29%; stretches Sn–As"}, {"frequency_cm-1": 223, "symmetry": "E", "area_percent_of_strongest": null, "kinetic_energy_and_motion": "As 63%, Sn 32%; stretches Sn–As"}, {"frequency_cm-1": 287, "symmetry": "E", "area_percent_of_strongest": null, "kinetic_energy_and_motion": "Mg 76%, As 24%; stretches Mg–As"}, {"frequency_cm-1": 296, "symmetry": "B2", "area_percent_of_strongest": null, "kinetic_energy_and_motion": "Mg 74%, As 25%; stretches Mg–As"}], "other_lines_cm-1": [64, 92, 186, 226], "optical_modes_by_where_symmetry_allows_them": {"Raman": "2A1 + 2B1", "Raman and infrared": "4B2 + 6E", "neither Raman nor infrared": "A2"}, "mean_electronic_permittivity": 10.97}, "ground_state": {"method": "r²SCAN+rVV10", "program": "dft", "energy_above_hull_meV_per_atom": 0, "magnetic_order": "none"}, "notes_on_the_results": {"notes": ["Of the 14 lines, 10 are described in full.", "In r²SCAN+rVV10 the least direct gap is only 0.63 eV, which is too small for us to rely on a response of third order. So the lines' areas are unsettled, and nothing that rests on them counts as a value.", "By the unsettled areas, the line of largest area, at 212 cm⁻¹ and of symmetry E, has an efficiency of 2837 × 10⁻⁹ per cm and steradian, and 22% of the area of all the transverse lines. Together, they have 12840 in the same unit.", "With a least direct gap of only 0.63 eV in r²SCAN+rVV10, the Raman strengths are rough, and in our test a gap of 1.2 eV gave ZnO the wrong strongest line. They grow fast as a gap narrows, so any error in the gap shows in them, and a laser of 2.33 eV that is near the real gap, or above it, gives other strengths, by resonance.", "Polar modes are given at their transverse frequencies, with only the Raman area that is scattered near those. Their longitudinal and oblique waves scatter at other frequencies, up to 304 cm⁻¹, and are left out of the lines, the total and the shares.", "The remaining notes are on the crystal's structure and ground state.", "At its size, the gap in r²SCAN+rVV10 is typically 20 to 40% too narrow, by our tests, and can be under half the real one."]}, "run_times": {"this_property": ["r²SCAN+rVV10 finite-difference Γ-point phonons with their ground state (8 atoms, 200 k-points): 2.0 min on 16 vCPUs (AMD EPYC).", "r²SCAN DFPT permittivity and Born charges with their ground state (8 atoms, 200 k-points, 4,320-point k-mesh for the field's response in a reduced basis): 40 min on 32 vCPUs (Intel Xeon).", "r²SCAN DFPT Raman tensors and χ⁽²⁾ with their ground state (8 atoms, 4×4×4 k-mesh, 1,200-point k-mesh for the field's response in a reduced basis): 79 min on 16 vCPUs (AMD EPYC).", "Together these used 43 vCPU-hours."]}}